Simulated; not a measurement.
{"formula": "ScFe4Al", "space_group": "F-43m", "property": "surface energy and work function", "of": {"face": "(1 0 0)", "termination": "half a plane of Sc, with 2 Fe at 0.86 Å beneath it as cut"}, "method": {"name": "r²SCAN on a slab", "program": "dft", "known_error": "In our r²SCAN tests on four faces of Fe and Ni, work functions were 0.25 to 1.0 eV too low, and Fe's mean surface energy matched measurement; other magnets' are untested."}, "notes": ["The slab was started in the crystal's magnetic order, and no other was tried at the face.", "The surface stress is rough: in our test on one face of a metal, it went from 0.8 to 1.9 N/m with the mesh and the thickness.", "The moments are sizes, for each element's outermost atoms, however deep those lie. Each is within a sphere whose radius is about 0.4 of its atom's shortest bond, so a change in that bond at the face changes the value by that alone.", "The cut leaves half of one plane on each side, and a face that ends in a whole plane can have very different values.", "The cut breaks 25.1 Sc–Fe (2.86 Å), 16.8 Fe–Al (2.86 Å), 16.8 Fe–Fe (2.44 Å) and 8.4 Sc–Al (2.99 Å) bonds per nm², for the two new faces together.", "The slab is bare and stoichiometric. A learned potential (PET-OMat) chose its cut and starting positions, from which r²SCAN relaxed it. A reconstruction may have been missed, and no other thickness was tried.", "The remaining notes are on the crystal's structure and ground state.", "r²SCAN puts the magnetic metals Cr, Fe and Co too low in energy beside many of their compounds, so one that has been made can seem unstable, most of all where that element is among its competing phases.", "r²SCAN can give a metal moments that are too large, or that the real one lacks, and can choose the wrong order."], "values": {"surface_energy_J_per_m2": 2.12, "work_function_eV": 3.38, "tensile_surface_stress_averaged_over_directions_N_per_m": 1.2, "outer_atoms_move_out_from_slab_middle_A": {"Sc": -0.09}, "moment_within_spheres_of_topmost_atoms_μB": {"Sc": 0.5, "Fe": 2.82}, "their_moment_within_spheres_in_the_crystal_μB": {"Sc": 0.46, "Fe": 2.46}}, "structure": {"cell": {"a": 6.909}, "sites": [["Sc", "4a", 0, 0, 0], ["Fe", "16e", 0.6251, 0.6251, 0.6251], ["Al", "4c", 0.25, 0.25, 0.25]], "relaxed_in": "r²SCAN", "starting_structure": "a calculated one from the Alexandria database", "slab": {"atoms": 36, "thickness_A": 10.4, "surface_cell": {"a": 6.91, "b": 6.91, "gamma": 90.0}}}, "ground_state": {"method": "r²SCAN", "program": "dft", "energy_above_hull_meV_per_atom": 68, "magnetic_order": "ferromagnetic"}, "notes_on_the_results": {"notes": ["Another cut of this face gives 2.06 J/m², as the mean of its two sides.", "Another cut of this face gives 2.01 J/m², as the mean of its two sides."]}, "run_times": {"this_property": ["The learned potential PET-OMat, first guess at the structure, which DFT may not use (6 atoms): 11 s on 4 vCPUs (AMD EPYC).", "The learned potential PET-OMat, screening and relaxations of candidate slabs, 4 runs (at most 96 atoms): from 26 s (1 face) to 3.3 min (7 faces) on 16 vCPUs, summing to 4.7 min.", "r²SCAN relaxation in a fixed cell, 7 runs (spin-polarised, cell with vacuum): from 34 s (18 atoms, 64 k-points, 4 steps) to 6.1 min (60 atoms, 24 k-points, 5 steps) on 16 vCPUs (Intel Xeon), summing to 24 min.", "r²SCAN single point, 12 runs (spin-polarised): from 51 s (18 atoms, 144 k-points, cell with vacuum) to 8.4 min (60 atoms, 48 k-points, cell with vacuum) on 16 vCPUs (Intel Xeon), summing to 35 min.", "r²SCAN single point, 2 runs (6 atoms, spin-polarised): 3.8 min (2,448 k-points) and 4.2 min (2,736 k-points) on 4 vCPUs (Intel Xeon).", "Together these used 17 vCPU-hours.", "These runs were for 7 cuts of its faces together."]}}